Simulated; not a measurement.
{"formula": "V2Ir5Pt", "space_group": "Amm2", "property": "relaxed structure and formation energy", "method": {"name": "r²SCAN", "program": "dft", "known_error": "On alloys and other crystals with few anions or none in our tests, it missed measured formation enthalpies by 0.05 eV per atom and volumes by 1.5% on average. Its competing phases and elements may have used any of our builds. Put on one zero, their energies agreed within 0.13 meV per atom in nine of ten, but about one magnetic run in fifty ended in another state."}, "notes": ["A learned potential took the relaxation's first steps, and DFT finished it. No distortion of lower symmetry was looked for, except any that an order of spins or orbitals brings, so the crystal may be unstable against one.", "The values with spin–orbit coupling rest on a further run, with no atom moved. All the others leave it out.", "The hull is built from a list of measured and predicted phases of these elements, in the same method. Most of those were relaxed by a learned potential and then loosely by DFT, which in a few left the potential's cell as it was.", "In our tests the cohesive energies of 22 transition metals missed by 0.4 eV per atom on average, and a compound carries its elements' errors in proportion.", "The states at the Fermi level are averaged over about 0.1 eV.", "A label such as V1 counts that element's sites, in the structure's order.", "The formation energy is relative to bcc V, fcc Ir and fcc Pt.", "Our list of phases has no other structure of this formula, so none was compared."], "values": {"formation_energy_eV_per_atom": -0.524, "energy_above_hull_meV_per_atom": 25, "cohesive_energy_eV_per_atom": 6.85, "band_gap_eV": 0.0, "states_at_fermi_level_per_eV_per_atom": 0.51, "unenhanced_sommerfeld_coefficient_mJ_per_K2_per_mol_of_atoms": 1.21, "density_g_per_cm3": 18.8, "volume_Å3_per_atom": 13.89, "magnetic_order": "none", "formation_energy_with_spin_orbit_eV_per_atom": -0.518, "band_gap_with_spin_orbit_eV": 0.0, "states_at_fermi_level_with_spin_orbit_per_eV_per_atom": 0.51, "dimensions_of_bonding": 3, "is_polar": true, "nearest_neighbours_Å": {"V–Ir": 2.66, "Ir–Ir": 2.68, "Ir–Pt": 2.69}, "neighbours": {"V1": "10 Ir at 2.66 to 2.76 Å and 2 Pt at 2.69 Å [anticuboctahedron]", "V2": "10 Ir at 2.67 to 2.73 Å and 2 Pt at 2.73 Å [anticuboctahedron]", "Ir1": "8 Ir (4 at 2.68, 2 at 2.71 and 2 at 2.73 Å) and 4 V (2 at 2.68 and 2 at 2.73 Å) [anticuboctahedron]", "Ir2": "4 V (3 at 2.67 and 1 at 2.76 Å), 6 Ir at 2.68 to 2.76 Å and 2 Pt at 2.69 Å [anticuboctahedron]", "Ir3": "4 V (2 at 2.66, 1 at 2.70 and 1 at 2.73 Å), 6 Ir (4 at 2.68, 1 at 2.72 and 1 at 2.74 Å) and 2 Pt at 2.70 and 2.74 Å [anticuboctahedron]", "Pt": "8 Ir (4 at 2.69, 2 at 2.70 and 2 at 2.74 Å) and 4 V (2 at 2.69 and 2 at 2.73 Å) [anticuboctahedron]"}, "shortest_distances_of_other_pairs_Å": {"V–V": 3.76}, "lowest_mixture_of_other_formulas": [{"formula": "VIr3", "space_group": "P6_3/mmc", "share_of_atoms": 0.833, "formation_energy_eV_per_atom": -0.554, "structure_is_from": "the Materials Project"}, {"formula": "VPt3", "space_group": "Pm-3m", "share_of_atoms": 0.167, "formation_energy_eV_per_atom": -0.524, "structure_is_from": "the Materials Project"}], "energy_above_that_mixture_meV_per_atom": 25}, "structure": {"cell": {"a": 4.337, "b": 5.456, "c": 9.394}, "sites": [["V", "2a", 0, 0, 0], ["V", "2b", 0.5, 0, 0.3268], ["Ir", "2a", 0, 0, 0.4947], ["Ir", "4d", 0, 0.2475, 0.2451], ["Ir", "4e", 0.5, 0.2492, 0.0779], ["Pt", "2b", 0.5, 0, 0.8302]], "relaxed_in": "r²SCAN", "before_relaxation": {"source": "a calculated one from the Open Quantum Materials Database", "space_group": "Amm2", "cell": {"a": 4.362, "b": 5.483, "c": 9.451}, "sites": [["V", "2a", 0, 0, 0], ["V", "2b", 0.5, 0, 0.328], ["Ir", "2a", 0, 0, 0.4953], ["Ir", "4d", 0, 0.2463, 0.2454], ["Ir", "4e", 0.5, 0.2488, 0.0782], ["Pt", "2b", 0.5, 0, 0.8308]]}}, "notes_on_the_results": {"notes": ["The VIr₃ in the mixture lies 19 meV per atom below a measured form, which is in space group Pm-3m (COD 1538096).", "No lower state came from starting with parallel or opposed spins."]}, "run_times": {"relaxation_and_ground_state": ["The learned potential PET-OMat, first guess at the structure, which DFT may not use (8 atoms): 12 s on 4 vCPUs (AMD EPYC).", "r²SCAN single point, 8 runs (8 atoms): from 12 s (300 k-points, light settings) to 33 s (300 k-points, spin-polarised, light settings) on 4 vCPUs (AMD EPYC), summing to 3.2 min.", "r²SCAN single point, 4 runs (16 atoms, spin-polarised, light settings): from 20 s to 44 s (both of those: 150 k-points) on 16 vCPUs (AMD EPYC), summing to 1.9 min.", "r²SCAN relaxation (8 atoms, 320 k-points, 5 steps): 13 s on 16 vCPUs (AMD EPYC).", "r²SCAN single point with band energies (8 atoms, 441 k-points, bands at 317 k-points): 17 s on 16 vCPUs (AMD EPYC).", "r²SCAN single point with density of states (8 atoms, 189 k-points, 1,512-point k-mesh for the density of states): 27 s on 4 vCPUs (AMD EPYC).", "r²SCAN+SOC single point with density of states (8 atoms, 189 k-points, 1,512-point k-mesh for the density of states): 36 s on 16 vCPUs (AMD EPYC).", "Together these used 64 vCPU-minutes."]}}